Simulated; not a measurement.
{"series": "Ta(Cp)* (Cp is cyclopentadienyl, C5H5), on the clean faces of conductors", "what_changes": "the face", "about": "These values are gathered from the members' own records, and the series may have further members that aren't given here. A pair of members is compared in the methods that have both. The methods disagree on it if two put it in opposite orders, each by more than any stated margin, and it's otherwise too close to tell if one is within that margin. Signs are counted likewise. A percentage is null where the mean size is within the margin. Agreement between methods doesn't show that they're right.", "quantities": [{"quantity": "the energy of Ta(solid) + 5 CH4(g) → Ta(Cp)* + 7.5 H2(g), in eV", "methods_and_checks": ["Plane-wave PAW DFT. rev-vdW-DF2 made the structures and vibrations, from starts that learned potentials proposed, and r²SCAN+rVV10, optB88-vdW and RPBE are single points on those structures. optB88-vdW is close kin to rev-vdW-DF2, so their agreement shows little, and RPBE has no dispersion, so it binds large fragments too weakly. A star marks what is adsorbed. Each fragment is alone in its cell on a clean face, where a film that grows is crowded and rough. Energies are electronic, with no zero-point energy unless they say so. Against 9 binding energies of H, O and small molecules on Ru, Rh and Ir, derived from measurements, the mean absolute error was 0.33 eV (29% of the mean size) in rev-vdW-DF2, 0.49 (43%) in r²SCAN+rVV10, 0.33 (29%) in optB88-vdW and 0.29 (25%) in RPBE. In rev-vdW-DF2, all of them were too strong. RPBE's error is mostly that of NH₃ and two alkanes, which it binds too weakly or not at all. In rev-vdW-DF2, 7 differences between them of over 0.2 eV (0.61 on average) were 25% off, and 100% had the right sign. So rev-vdW-DF2 missed our pass mark (0.2 eV and 25%, with differences under 50% off and 85% right in sign). Trends between faces are barely tested. No measured case had a halogen, a precursor or a large ligand, or was on Mo or a compound. In all 26 whole reactions that were checked against tabulated enthalpies (of metal halides, carbonyls and RuO₄), all four methods put the way from the gaseous precursor to the film too far uphill, by a mean 1.6 to 1.9 eV a molecule (47% to 57% of the mean size). Their spread doesn't show this error, and how it's shared among the steps is unknown."], "members": [{"member": "Al₃Ta(110)", "rev-vdW-DF2": 5.01, "r²SCAN+rVV10": 5.6, "optB88-vdW": 4.97, "RPBE": 6.01}, {"member": "TaSi₂(10-12)", "rev-vdW-DF2": 3.59, "r²SCAN+rVV10": 4.03, "optB88-vdW": 3.64, "RPBE": 4.71}, {"member": "ε-TaN(10-11)", "rev-vdW-DF2": 3.93, "r²SCAN+rVV10": 4.51, "optB88-vdW": 3.89, "RPBE": 5.4}], "agreement": {"margin": 0.05, "all methods but RPBE": {"on_each_member's_sign": {"agree": 3, "disagree": 0}, "on_each_pair's_order": {"agree": 3, "disagree": 0}}, "all methods": {"on_each_member's_sign": {"agree": 3, "disagree": 0}, "on_each_pair's_order": {"agree": 3, "disagree": 0}}, "r²SCAN+rVV10 against rev-vdW-DF2": {"on_each_member's_sign": {"agree": 3, "disagree": 0}, "on_each_pair's_order": {"agree": 3, "disagree": 0}, "mean_difference": 0.537, "mean_absolute_difference_as_percent_of_the_mean_size": 12.8, "mean_absolute_difference_in_changes_between_members_as_percent_of_their_mean_size": 10.6}, "optB88-vdW against rev-vdW-DF2": {"on_each_member's_sign": {"agree": 3, "disagree": 0}, "on_each_pair's_order": {"agree": 3, "disagree": 0}, "mean_difference": -0.01, "mean_absolute_difference_as_percent_of_the_mean_size": 1.0, "mean_absolute_difference_in_changes_between_members_as_percent_of_their_mean_size": 6.3}, "RPBE against rev-vdW-DF2": {"on_each_member's_sign": {"agree": 3, "disagree": 0}, "on_each_pair's_order": {"agree": 3, "disagree": 0}, "mean_difference": 1.2, "mean_absolute_difference_as_percent_of_the_mean_size": 28.7, "mean_absolute_difference_in_changes_between_members_as_percent_of_their_mean_size": 33.1}}}]}